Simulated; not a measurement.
{"formula": "Mn3O2(BO3)", "space_group": "Pbam", "property": "refractive index and optical absorption", "method": {"name": "r²SCAN+U by independent particles, moved to HSE06's gap, without excitons, local fields, phonons or spin–orbit coupling", "program": "dft", "known_error": "We have no test on magnets, and in our tests on 54 other crystals with direct gaps over 1.2 eV, it missed the refractive index measured below the gap by 3% on average."}, "notes": ["The onsets share the error of HSE06's gap. In our tests on 44 magnetic insulators of 3d metals, HSE06 missed the measured gap, mostly an edge of absorption, by 0.7 eV on average, and was usually too wide.", "The remaining notes are on the crystal's structure and ground state.", "In our tests on oxides of divalent Mn or Ni, the gap in r²SCAN with a U was mostly too narrow, by up to 1.8 eV.", "r²SCAN+U can choose the wrong magnetic order, or give one to a crystal that really has none."], "caution": "Some of these results are doubtful; see the notes after them.", "structure": {"cell": {"a": 9.496, "b": 12.916, "c": 3.029}, "sites": [["Mn", "2a", 0, 0, 0], ["Mn", "2d", 0, 0.5, 0.5], ["Mn", "4g", 0.2446, 0.386, 0], ["Mn", "4h", 0.0037, 0.2263, 0.5], ["B", "4g", 0.2261, 0.6386, 0], ["O", "4g", 0.1275, 0.1392, 0], ["O", "4g", 0.153, 0.7314, 0], ["O", "4g", 0.1536, 0.5465, 0], ["O", "4h", 0.1192, 0.359, 0.5], ["O", "4h", 0.121, 0.9199, 0.5]], "relaxed_in": "r²SCAN+U (U = 1.7 eV on Mn)", "starting_structure": "a measured one from the Crystallography Open Database"}, "values": {"refractive_index_at_long_wavelengths": 2.28, "electronic_permittivity": 5.2, "refractive_index_at_589_nm": 3.22, "refractive_index_at_589_nm_by_polarisation": {"along a": 3.05, "along b": 2.44, "along c": 3.99}, "birefringence_at_long_wavelengths": 0.413, "birefringence_at_589_nm": 1.548, "abbe_number": null, "onset_of_direct_absorption_at_1_per_μm_eV": 1.89, "onset_above_band_gap_eV": 0.07, "onset_of_direct_absorption_at_10_per_μm_eV": 1.98, "direct_absorption_at_589_nm_per_μm": 20, "efficiency_of_an_ideal_solar_cell_0.5_μm_thick_by_direct_absorption_percent": 24.5}, "ground_state": {"method": "r²SCAN+U", "program": "dft", "energy_above_hull_meV_per_atom": 0, "magnetic_order": "antiferromagnetic"}, "notes_on_the_results": {"notes": ["Every transition is moved up by 1.15 eV, which makes the least direct gap 1.83 eV, as in HSE06. That is also its band gap, to within 0.02 eV.", "The transition across r²SCAN+U's least direct gap is forbidden or nearly so: its Kane energy 2|p|²/m is under 0.01 eV. No transition at that point up to 3.0 eV higher has a mean Kane energy of 1 eV.", "The polarisations' onsets lie close together: their spread, from where one reaches 1 per μm to where all do, is 0.03 eV.", "Up to 9 eV, the mean ε₂, smoothed, has peaks of 6.4 at 2.2 eV, 3.4 at 3.4 eV and 1.4 at 4.7 eV.", "Light of 589 nm lies above the direct gap, so the index there is the real part of a complex one, which we haven't tested and which can change fast with the wavelength. The mean index doesn't rise from 656 nm to 486, where it is 3.07 and 1.93, so it has no Abbe number.", "Sunlight (AM1.5G) offers 19.1 mA/cm² above the band gap of 1.82 eV, of which a film 500 nm thick on a mirror, with no reflection at its front, absorbs 17.6. With only the radiative loss of a perfect absorber with that gap, a film's efficiency would be 24.5%. That is as uncertain as the absorption near the edge.", "The shift exceeds the gap that it corrects, so the strength of the absorption near the edge is uncertain. Where that absorption is strong, the index is uncertain too, even at long wavelengths. In a magnet one shift for all transitions is crude, and those within an ion's own shell, which colour many such crystals, are missing. Its magnetic order, with its orbitals, has less symmetry than the given structure, and so adds to any difference between polarisations. Domains, or warmth, would average that part out.", "The remaining notes are on the crystal's structure and ground state.", "Its volume ends 6% larger than in the measured structure from which it began, which is beyond the usual error.", "In its magnetic order, a distortion shifts atoms by up to 0.06 Å, which is averaged out in the structure that is given."]}, "run_times": {"this_property": ["HSE06 single point with band energies (72 atoms, 6 k-points, bands at 2 k-points, spin-polarised): 2.4 min on 32 vCPUs (AMD EPYC).", "r²SCAN+U single point with independent-particle optics (72 atoms, 48 k-points, 297 empty bands, spin-polarised): 2.3 h on 32 vCPUs (AMD EPYC).", "r²SCAN+U single point with independent-particle optics (72 atoms, 48 k-points, 1 k-point for the optics, 207 empty bands, spin-polarised): 8.5 min on 16 vCPUs (AMD EPYC).", "Together these used 78 vCPU-hours."]}}